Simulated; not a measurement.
{"formula": "Ba2Sn", "space_group": "Fm-3m", "property": "barrier to an ion's migration", "of": {"ion": "Sn", "charge": -4, "mechanism": "vacancy", "path": "the easiest"}, "method": {"name": "r²SCAN in a supercell, on paths from nudged elastic bands in the learned potential PET-MAD", "program": "The DFT code, with UPET 0.3.1 and ASE 3.30 for the paths", "known_error": "Ions with a charge of over 2, whose supercells err more, weren't tested against measurements, but plain r²SCAN missed 15 measured barriers of other vacancies by 0.12 eV on average."}, "notes": ["The values leave out spin–orbit coupling."], "caution": "Some of these results are doubtful; see the notes after them.", "values": {"barrier_eV": null}, "structure": {"cell": {"a": 8.425}, "sites": [["Ba", "8c", 0.25, 0.25, 0.25], ["Sn", "4a", 0, 0, 0]], "relaxed_in": "r²SCAN", "starting_structure": "a calculated one from the Alexandria database"}, "ground_state": {"method": "r²SCAN", "program": "dft", "energy_above_hull_meV_per_atom": 44, "magnetic_order": "none"}, "notes_on_the_results": {"notes": ["No barrier is given, since with the charge of Sn as a simple ion, the vacancy's supercell has no gap left, so either that isn't its charge or the supercell is too small.", "The search ran in the learned potential PET-MAD, in a supercell of 48 atoms that repeats every 14.6 Å, with the crystal's lattice held. The vacancy is made by removing Sn⁴⁻, against a uniform background charge. A real vacancy may take a lower charge than that.", "Energies are counted from the vacancy's lowest form, and the potential's values, in the same supercell, are in brackets. Those values and all of the potential's other figures below come from structures that the potential relaxed and DFT didn't. The hop calculated in r²SCAN is one of 5.96 Å along ⟨110⟩, with its saddle at 2.33 eV (2.67).", "The potential's own energies, on structures that it relaxed and DFT didn't, give 2.67 eV in this supercell. Taken as they stand, DFT's give a path in all three directions at 2.33 eV. That figure fails a check, so it may be far off, and doesn't count as a value.", "In the supercell the potential has 2.67 eV for the saddle that limits its own easiest path, and on the same structures, with no atom moved, a second potential, PET-OMat, has 2.11 eV.", "The remaining notes are on the crystal's structure and ground state.", "The crystal lies 44 meV per atom above another structure of this formula, one from the Materials Project in space group Pnma.", "In r²SCAN, a gap as narrow as this crystal's is often half the real one, or less."]}, "run_times": {"this_property": ["The learned potential PET-MAD, relaxations and nudged elastic bands for a vacancy's hops, then single points of the smaller cell in PET-OMat (47 atoms, at least 2 paths, minima and saddles relaxed again with 191 atoms): 8.1 min on 16 vCPUs (AMD EPYC).", "The learned potential PET-MAD, finite-difference Hessian to precondition DFT's steps, 2 runs (47 atoms): 26 to 27 s each on 4 vCPUs (AMD EPYC).", "r²SCAN single point, 6 runs (47 atoms, 2 k-points, charged cell): 37 to 61 s each on 4 vCPUs (Intel Xeon), summing to 4.9 min.", "Together these used 2.5 vCPU-hours."]}}